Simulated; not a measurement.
{"formula": "Sr2ZrF8", "space_group": "I-42m", "property": "piezoelectric response", "method": {"name": "r²SCAN, from the Berry phases and stresses of strained cells, the Born charges and the vibrations at Γ, at 0 K", "program": "dft", "known_error": "In our tests of r²SCAN on three crystals like wurtzite, d₃₃ was 2 to 20% from the measured one, and a soft crystal's coefficients, or those whose electrons' and atoms' parts largely cancel, can be much further off."}, "notes": ["The remaining notes are on the crystal's structure and ground state.", "The gap of a halide in r²SCAN is typically 25 to 35% too narrow, by our tests."], "values": {"largest_longitudinal_e_C_per_m2": null, "largest_longitudinal_d_pC_per_N": null, "largest_shear_d_pC_per_N": null, "size_of_hydrostatic_d_pC_per_N": null, "largest_longitudinal_g_mV_m_per_N": null, "largest_thickness_coupling_k2_percent": null, "largest_shear_thickness_coupling_k2_percent": null, "largest_clamped_film_e31f_C_per_m2": null, "largest_harvesting_figure_GPa": null, "e_C_per_m2": null, "d_pC_per_N": null}, "structure": {"cell": {"a": 5.42, "c": 11.668}, "sites": [["Sr", "4e", 0, 0, 0.3318], ["Zr", "2a", 0, 0, 0], ["F", "8i", 0.1708, 0.1708, 0.1572], ["F", "8i", 0.2473, 0.2473, 0.4493]], "relaxed_in": "r²SCAN", "starting_structure": "a calculated one, made by putting other elements into a structure from the Materials Project or the Crystallography Open Database and relaxing it with the learned potential PET-OMat"}, "ground_state": {"method": "r²SCAN", "program": "dft", "energy_above_hull_meV_per_atom": 62, "magnetic_order": "none"}, "notes_on_the_results": {"notes": ["No reliable coefficients were found. A vibration at Γ is imaginary, at 31i cm⁻¹, so in r²SCAN the crystal would distort, unless zero-point motion or heat holds it. The response to a strain is given only at a minimum. That vibration's kinetic energy is 100% F. Moving the atoms along the vibration at 31i cm⁻¹ would lower the space group to I-4."]}, "run_times": {"this_property": ["r²SCAN DFPT Γ-point phonons, permittivity and Born charges with their ground state (11 atoms, 75 k-points, further k-points of its own for the field's response): 15 s on 16 vCPUs (AMD EPYC)."]}}